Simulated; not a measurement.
{"formula": "AuCl3", "space_group": "P2_1/c", "property": "an error bar on a formation energy", "method": {"name": "BEEF-vdW's ensemble, starting from the crystal as relaxed in r²SCAN+rVV10", "program": "VASP 6.6.1", "settings": {"compare": "elements"}, "run_in": "BEEF-vdW", "as_run": ["Energies in BEEF-vdW, by VASP. Each spread is one standard deviation over its ensemble of functionals, with the structures and densities held.", "The crystal was relaxed again in BEEF-vdW, and its volume grew by 23.4%."], "by_quantity": ["formation energy: BEEF-vdW, with its ensemble's spread"], "in_general": "The crystal, its elements and competing phases are relaxed in BEEF-vdW, which has an ensemble of variants (Wellendorff et al., 2012). All variants are GGAs with the same dispersion, so their spread misses shared errors. Of our 124 nonmagnetic compounds, 65% had a measured enthalpy within one spread. BEEF-vdW's formation enthalpies averaged 0.18 eV per atom too shallow for insulators, 0.12 for carbides, nitrides and borides, and about right for intermetallics. VASP gives the energies, their parts, forces and stresses, and ASE makes the ensemble's members from the parts. Our own scripts step the structures to their minima, take differences between phases, and work out the members' spread and shares."}, "notes": ["Energies in BEEF-vdW, by VASP. Each spread is one standard deviation over its ensemble of functionals, with the structures and densities held.", "It wasn't set against any competing phase."], "caution": "Some of these results are doubtful; see the notes after them.", "values": {"formation_energy_in_BEEF-vdW_in_eV_per_atom": "-0.39 (relaxed again to a c axis 11% longer than its ground state's)", "spread_of_the_formation_energy_over_BEEF-vdW's_ensemble_in_eV_per_atom": "0.163 (relaxed again to a c axis 11% longer than its ground state's)"}, "structure": {"cell": {"a": 6.447, "b": 10.945, "c": 6.273, "beta": 112.12}, "sites": [["Au", "4e", 0.0301, 0.0881, 0.239], ["Cl", "4e", 0.2112, 0.661, 0.1058], ["Cl", "4e", 0.2645, 0.0042, 0.0661], ["Cl", "4e", 0.3222, 0.1709, 0.53]], "relaxed_in": "r²SCAN+rVV10", "starting_structure": "a measured one from the Crystallography Open Database"}, "notes_on_the_results": {"notes": ["The crystal was relaxed again in BEEF-vdW, and its volume grew by 23.4%.", "Formation energy: −0.390 eV per atom, with a spread of 0.163, from fcc Au (space group Fm-3m) and Cl₂ molecules.", "In BEEF-vdW the crystal relaxed again to a c axis 11% longer than its ground state's. So a difference from a value for the ground state's structure may be partly the structure's."], "on_the_method": {"uncertainty_of_the_calculation": {"formation energy": "0.16 eV per atom"}}}, "run_times": {"this_calculation": ["VASP, BEEF-vdW single point (16 atoms, 12 k-points, light settings): 43 s on 32 vCPUs (AMD EPYC).", "The learned potential PET-OMat, finite-difference Hessian to precondition DFT's relaxation, 3 runs (16 atoms): 10 to 11 s each on 4 vCPUs (AMD EPYC), summing to 31 s.", "VASP, BEEF-vdW relaxation, 3 runs (16 atoms): from 2.6 min (12 k-points, 3 steps) to 12 min (12 k-points, 10 steps) on 32 vCPUs, summing to 20 min.", "VASP, BEEF-vdW single point with its error ensemble (16 atoms, 48 k-points): 3.3 min on 32 vCPUs (AMD EPYC).", "VASP, BEEF-vdW single point with its error ensemble, 2 runs: 13 s (1 atom, 18×18×18 k-mesh) and 2.6 min (2 atoms, 1 k-point) on 16 vCPUs.", "Together these used 13 vCPU-hours."]}}